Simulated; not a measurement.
{"formula": "BaZn2Hf2O7", "space_group": "I4/mmm", "property": "band gap", "method": {"name": "HSE06, without phonons or spin–orbit coupling, but for the values that name the coupling", "program": "dft", "known_error": "In our tests on crystals other than halides to which it gave 4 to 6 eV, HSE06 missed 14 measured band gaps by 0.4 eV on average, nearly always too narrow, and 28 edges of absorption by as much, either way."}, "notes": ["The change that spin–orbit coupling makes to the gap is from HSE06 made self-consistent with it.", "Coordinates of k are in the reciprocal axes of the conventional cell."], "values": {"band_gap_eV": 4.63, "gap_type": "indirect", "valence_top_at": "zone-boundary point k = (0.5, 0.5, 0)", "conduction_bottom_at": "Γ", "least_direct_gap_eV": 5.1, "least_direct_gap_at": "Γ", "band_gap_with_spin_orbit_eV": 4.63, "least_direct_gap_with_spin_orbit_eV": 5.02}, "structure": {"cell": {"a": 4.169, "c": 17.58}, "sites": [["Ba", "2a", 0, 0, 0], ["Zn", "4d", 0, 0.5, 0.25], ["Hf", "4e", 0, 0, 0.3831], ["O", "2b", 0, 0, 0.5], ["O", "4e", 0, 0, 0.2627], ["O", "8g", 0, 0.5, 0.1194]], "relaxed_in": "r²SCAN", "starting_structure": "a calculated one from the Alexandria database"}, "ground_state": {"method": "r²SCAN", "program": "dft", "energy_above_hull_meV_per_atom": 95, "band_gap_eV": 3.56, "band_gap_with_spin_orbit_eV": 3.55, "magnetic_order": "none"}, "notes_on_the_results": {"notes": ["The remaining notes are on the crystal's structure and ground state.", "The crystal's relaxation began in space group Immm with 12 atoms in the primitive cell, and ended within 0.03 Å of the higher symmetry of space group I4/mmm."]}, "run_times": {"this_property": ["HSE06 single point with band energies, 2 runs (12 atoms): 11 s (25 k-points, bands at 1 k-point) and 24 s (64 k-points, bands at 3 k-points) on 16 vCPUs (AMD EPYC).", "HSE06+SOC single point with band energies (12 atoms, 25 k-points, bands at 1 k-point): 44 s on 16 vCPUs (AMD EPYC).", "Together these used 21 vCPU-minutes."]}}